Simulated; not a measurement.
{"subject": "Diffusion of one Ta adatom on Ni(111) under 3% of biaxial compression", "series": ["Adatoms on Ni(111) under 3% of biaxial compression, in which the adatom changes", "Ta adatoms on Ni(111), under strain, in which the biaxial strain changes"], "substrate": "The cell has Ni₆₄ and one adatom, in 9.75 × 9.75 Å at 60°, and is 22.0 Å high. It was cut from the fcc crystal (a = 3.554 Å in RPBE), with close-packed rows along x, and its lowest 32 atoms are held. In RPBE the slab's moments of over 0.3 μB are all parallel. The clean slab was relaxed in each semilocal method, also from one random shake, which found nothing lower by over 0.02 eV. No other reconstruction was tried, whatever the real face does.", "method": {"RPBE": "Plane-wave PAW in the DFT code, with a cutoff of 420 eV (the middle of a smooth one), 3 × 3 k-points centred on Γ, Gaussian smearing of 0.15 eV extrapolated to zero, and a dipole correction. Spin is collinear, with a free moment. Each site and saddle is converged to 0.03 eV/Å on DFT's own forces, and each saddle's DFT curvature along its path is negative or nearly zero, unless a doubt says otherwise. Forces had an SCF tolerance of 1e-6 eV an atom, which is looser than the default. Each energy had the default, and the program's search for lower electronic states. In a magnetic slab that search keeps the order of the slab's moments.", "r²SCAN+rVV10": "Converged in the same way at its own lattice constant (-2.5%), with a cutoff of 510 eV. RPBE's points didn't give its barriers, so it had a search of its own, from those paths.", "search": "The learned potential PET-OMat-S v1.0.0, corrected to this case's 15 RPBE points, proposed the structures. From 6 unlike places it found 2 sites and traced 2 paths between sites, and 6 exchanges with one surface atom, of which DFT followed the lowest if it came within about 0.6 eV of the hops. Every energy here is DFT's, but which sites a saddle joins, and the stability of each point in other directions, rest on that corrected potential. An exchange that DFT didn't follow can still end far below the adatom's lowest site.", "left_out": "The energies have no zero-point or thermal part, and no spin–orbit coupling. The cell is neutral, and the surface has no defects but those named."}, "known_errors": ["No measurement on a strained, capped, alloyed or partly covered metal was compared. Against 87 measured barriers on flat faces, mostly of metals, r²SCAN+rVV10's median error is 26% (0.08 eV), more often too high than too low, which misses our mark of 20%. Between cases that share an adatom or a substrate and differ by over 0.1 eV, it has the right order in 169 of 186 pairs, with a mean error of 47% of the mean difference. The measurements have errors too, and those of different laboratories sometimes differ severalfold. On the 67 that all three have, the median errors are 25% in r²SCAN+rVV10, 26% in PBEsol and 19% in RPBE.", "Against 26 measured adsorption energies of metal atoms, nearly all on metals, r²SCAN+rVV10's median error is 26% (0.53 eV; always guessing the measured median gives 15%), and it binds too strongly in 21. That misses our mark of 10%.", "A harder search from other starts, begun on another potential, was made for 24 random cases of this sort. It changed none of 31 barriers by over 0.03 eV, and 2 more had a value in only one of the searches. Rearranged structures are only met by chance, and it met one over 0.1 eV below the usual search's lowest in 1 of those cases. In one its lowest site was 1.6 eV (20%) higher.", "In 15 random cases on flat metals, two more layers with a finer k-mesh and more vacuum changed barriers by a mean of 0.01 eV (2% of their mean size) and at most 0.03 eV, and adsorption energies by a mean of 0.04 eV (1% or less of their mean size) and at most 0.14 eV. In 1 case the larger cell gave no barrier. In one more the two cells' lowest sites were unlike structures, 2.8 eV apart.", "In 11 random cases on flat metals, a wider cell changed barriers by a mean of 0.01 eV (3% of their mean size) and at most 0.07 eV, and adsorption energies by a mean of 0.04 eV (1% of their mean size) and at most 0.11 eV. In one more the two cells' lowest sites were unlike structures, 1.1 eV apart."], "meanings": "An adsorption energy is from the clean slab and the free atom, and is negative where the atom binds. A barrier for hopping is the highest saddle on the lowest route that was found from the adatom's lowest site to a copy of it, less that site's energy. A structure counts as rearranged, and not as a site, if an atom of the slab has left its place, or if the adatom lies over 2 Å below where it would touch the slab from above (by covalent radii).", "energies_eV": {"barrier for hopping, in the easiest direction": {"RPBE": 0.094, "r²SCAN+rVV10": 0.079}, "adsorption energy": {"RPBE": -5.854, "r²SCAN+rVV10": -6.361}}, "rates_per_second": {"about": "At 25, 100, 250 and 400 °C, for crossing one copy of that saddle from the site that its barrier counts from, by transition-state theory with no tunnelling or recrossing. Every method takes RPBE's prefactors, which treat the adatom alone, on a held slab, as a quantum harmonic oscillator. The prefactors haven't been checked against measurements, and an error of 0.1 eV in a barrier changes a rate 49-fold at 25 °C and 5.6-fold at 400 °C.", "hopping, in the easiest direction": {"prefactor": "1.7e12, 1.7e12, 1.7e12, 1.7e12 (from vibrations of 1.4, 3.0 and 5.4 THz at the site, and 2.6 and 5.4 THz across the saddle)", "RPBE": "4.4e10, 9.2e10, 2.1e11, 3.4e11", "r²SCAN+rVV10": "7.9e10, 1.5e11, 3.0e11, 4.4e11"}}, "routes_in_RPBE": {"barrier for hopping, in the easiest direction": "Routes of this height span the whole plane. On the corrected potential one of them has 3 moves, of 1.4, 0.6 and 0.6 Å, and advances by (-2.4, 0.0) Å."}, "sites_and_saddles_in_RPBE": {"lowest site": {"place": "a bridge", "nearest_neighbours_A": "2 Ni at 2.23, 1 Ni at 2.44, 1 Ni at 2.59", "height_over_the_clean_slab's_outermost_atom_A": 1.69, "most_displaced_atom_of_the_slab": "Ni, by 0.28 Å", "adatom's_Bader_charge_e": 0.85, "adatom's_Hirshfeld_moment_muB_along_the_top_layer's": -0.24, "change_in_the_work_function_eV": -1.11, "atoms_around_the_adatom_A": "Ta 0.00 0.00 0.00; Ni -0.80 1.08 -1.78; Ni 0.54 -1.23 -1.78; Ni 1.67 0.97 -1.48; Ni -1.87 -1.08 -1.43; Ni 2.95 -1.13 -1.66; Ni 0.50 3.12 -1.66; Ni -0.73 -3.26 -1.67; Ni -3.19 1.00 -1.67; Ni 0.50 0.29 -3.79; Ni 1.74 -3.26 -1.69; Ni -1.95 3.13 -1.69"}, "saddle of the hop": {"energy_over_the_lowest_site_eV": 0.094, "place": "an fcc hollow (above no atom of the second layer)", "nearest_neighbours_A": "2 Ni at 2.25, 1 Ni at 2.27", "height_over_the_clean_slab's_outermost_atom_A": 1.74, "most_displaced_atom_of_the_slab": "Ni, by 0.09 Å", "adatom's_Bader_charge_e": 0.84, "adatom's_Hirshfeld_moment_muB_along_the_top_layer's": -0.27, "change_in_the_work_function_eV": -1.16, "adatom's_rough_share_of_the_motion_along_the_path": 0.65, "atoms_around_the_adatom_A": "Ta 0.00 0.00 0.00; Ni 1.20 -0.78 -1.73; Ni -0.08 1.44 -1.73; Ni -1.34 -0.76 -1.67; Ni 2.36 1.37 -1.65; Ni -0.07 -2.86 -1.67; Ni -2.52 1.38 -1.68; Ni 1.15 0.67 -3.82; Ni 3.60 -0.75 -1.73; Ni 1.15 3.50 -1.73; Ni -0.07 -1.44 -3.81; Ni -1.29 0.67 -3.81; Ni 2.37 -2.86 -1.74; Ni -1.30 3.50 -1.74; Ni -2.52 -2.86 -1.73; Ni -3.74 -0.74 -1.73"}, "other site 1": {"energy_over_the_lowest_site_eV": 0.016, "place": "an hcp hollow (above an atom of the second layer)", "nearest_neighbours_A": "2 Ni at 2.25, 1 Ni at 2.26", "height_over_the_clean_slab's_outermost_atom_A": 1.7, "most_displaced_atom_of_the_slab": "Ni, by 0.08 Å", "adatom's_Bader_charge_e": 0.84, "adatom's_Hirshfeld_moment_muB_along_the_top_layer's": -0.21, "change_in_the_work_function_eV": -1.16, "atoms_around_the_adatom_A": "Ta 0.00 0.00 0.00; Ni 1.27 0.74 -1.70; Ni -0.02 -1.48 -1.70; Ni -1.30 0.74 -1.69; Ni 2.42 -1.40 -1.62; Ni -0.02 2.81 -1.62; Ni -2.45 -1.41 -1.62; Ni -0.02 0.00 -3.80; Ni 3.66 0.70 -1.69; Ni 2.43 2.83 -1.69; Ni 1.21 -3.53 -1.69; Ni -1.24 -3.53 -1.69; Ni -2.46 2.83 -1.69; Ni -3.69 0.70 -1.69"}}, "in_the_other_searches": {"r²SCAN+rVV10": {"lowest site": {"place": "an hcp hollow (above an atom of the second layer)", "nearest_neighbours_A": "3 Ni at 2.22", "size_of_the_adatom's_moment_muB": 0.25}, "saddle of the easiest hop": {"place": "an fcc hollow (above no atom of the second layer)", "nearest_neighbours_A": "2 Ni at 2.21, 1 Ni at 2.26", "size_of_the_adatom's_moment_muB": 0.35}}}, "clean_surface": {"work_function_eV": {"RPBE": 4.99, "r²SCAN+rVV10": 5.09}, "top_layer's_d_band_centre_from_the_Fermi_level_eV": {"RPBE": {"Ni": -1.49}}, "largest_Hirshfeld_moment_of_an_atom_muB": {"RPBE": 0.68, "r²SCAN+rVV10": 0.79}}, "free_atom": {"moment_muB": {"RPBE": 3.0, "r²SCAN+rVV10": 3.0}}, "run_times": ["r²SCAN+rVV10 relaxation of a bulk metal in the DFT code (1 atoms): 9 s on 8 vCPUs (AMD EPYC).", "r²SCAN+rVV10 relaxation of a clean slab (64 atoms): 324 s on 16 vCPUs (AMD EPYC).", "RPBE relaxation of a bulk metal in the DFT code (1 atoms): 8 s on 8 vCPUs (AMD EPYC).", "RPBE relaxation of a clean slab, 2 runs (64 atoms): 49 to 892 s each on 16 vCPUs (Intel Xeon 6975P-C).", "search for sites and paths on the learned potential PET-OMat-S v1.0.0 (65 atoms): 152 s on 8 vCPUs (Intel Xeon).", "RPBE single points that steer the search in the DFT code, 3 runs (65 atoms): 19 to 29 s each on one H100.", "search for sites and paths on the learned potential PET-OMat-S v1.0.0, corrected to the DFT points so far, 7 runs (65 atoms): 73 to 236 s each on 8 vCPUs (AMD EPYC, Intel Xeon).", "RPBE points that settle a minimum, and its search for lower states, in the DFT code, 3 runs (65 atoms): 27 to 30 s each on one H100.", "RPBE points that settle a saddle, and its search for lower states, in the DFT code, 2 runs (65 atoms): 34 to 36 s each on one H100.", "RPBE single point of a clean slab, with the search for lower states, in the DFT code (64 atoms): 245 s on 16 vCPUs (AMD EPYC 9755).", "RPBE states of a free atom in the DFT code (1 atoms): 17 s on 8 vCPUs (AMD EPYC).", "RPBE single points for the adatom's vibrations in the DFT code, 2 runs (65 atoms): 25 to 27 s each on one H100.", "r²SCAN+rVV10 single point of a clean slab, with the search for lower states, in the DFT code (64 atoms): 583 s on 16 vCPUs (AMD EPYC 9755).", "r²SCAN+rVV10 states of a free atom in the DFT code (1 atoms): 64 s on 8 vCPUs (AMD EPYC).", "r²SCAN+rVV10 points that settle a minimum, and its search for lower states, in the DFT code, 3 runs (65 atoms): 45 to 92 s each on one H100.", "r²SCAN+rVV10 points that settle a saddle, and its search for lower states, in the DFT code, 4 runs (65 atoms): 48 to 94 s each on one H100.", "r²SCAN+rVV10 single points that steer the search in the DFT code (65 atoms): 18 s on one H100."]}